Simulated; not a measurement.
{"formula": "Sc3Cu4Si4", "space_group": "Immm", "property": "electric field gradients and quadrupole couplings", "method": {"name": "r²SCAN", "program": "dft", "known_error": "In our tests on 74 crystals, 83 quadrupole couplings of various elements lay typically 10% from the measured ones, and within 25% four times in five, though small ones can be far off."}, "notes": ["The gradients are for atoms at rest. Vzz is the tensor's principal value of largest size. A coupling is the size of eQVzz/h, for the isotope's tabulated quadrupole moment Q (Stone, IAEA, INDC(NDS)-0833, 2021). A site's number counts its element's sites in the structure's order.", "The remaining notes are on the crystal's structure and ground state.", "A crystal with this formula and space group has been made, but this one began from another, predicted structure, and needn't have the same arrangement of atoms."], "values": {"sites": {"Sc1": {"Vzz_1e21_V_per_m2": 0.54, "asymmetry": 0.08, "isotope": "45Sc", "quadrupole_coupling_size_MHz": 2.87, "highest_NQR_line_MHz": 0.615}, "Sc2": {"Vzz_1e21_V_per_m2": 1.33, "asymmetry": 0.15, "isotope": "45Sc", "quadrupole_coupling_size_MHz": 7.07, "highest_NQR_line_MHz": 1.51}, "Cu1": {"Vzz_1e21_V_per_m2": -0.69, "asymmetry": 0.59, "Vzz_axis": "along c", "isotope": "63Cu", "quadrupole_coupling_size_MHz": 3.67, "highest_NQR_line_MHz": 1.93}, "Cu2": {"Vzz_1e21_V_per_m2": 3.16, "asymmetry": 0.25, "Vzz_axis": "along a", "isotope": "63Cu", "quadrupole_coupling_size_MHz": 16.8, "highest_NQR_line_MHz": 8.49}, "Si1": {"Vzz_1e21_V_per_m2": -2.69, "asymmetry": 0.34}, "Si2": {"Vzz_1e21_V_per_m2": -0.78, "asymmetry": 0.52}}}, "structure": {"cell": {"a": 3.687, "b": 3.9, "c": 23.657}, "sites": [["Sc", "2a", 0, 0, 0], ["Sc", "4j", 0.5, 0, 0.3521], ["Cu", "4i", 0, 0, 0.2523], ["Cu", "4j", 0.5, 0, 0.0952], ["Si", "4i", 0, 0, 0.4511], ["Si", "4j", 0.5, 0, 0.1902]], "relaxed_in": "r²SCAN", "starting_structure": "a calculated one from the Alexandria database"}, "ground_state": {"method": "r²SCAN", "program": "dft", "energy_above_hull_meV_per_atom": 70, "magnetic_order": "none"}, "notes_on_the_results": {"notes": ["By Löwdin's projections, Cu1's d orbitals hold 9.68 electrons, and dxy + dx²−y² − (dxz + dyz)/2 − dz² is +0.03, with z along the axis of Vzz; Cu2's d orbitals hold 9.67 electrons, and dxy + dx²−y² − (dxz + dyz)/2 − dz² is −0.08, with z along the axis of Vzz. These counts move charge from anions to cations, so they compare only between sites with like neighbours, and to about 0.03 electron. A positive imbalance makes Vzz more positive, but uneven p orbitals, which aren't counted, often outweigh it.", "At Sc1, Sc2, Si1 and Si2, a coarser mesh of k-points may change the gradient by up to a quarter, or by 0.04 × 10²¹ V/m² where it is small.", "The remaining notes are on the crystal's structure and ground state.", "The crystal lies 70 meV per atom above another structure of this formula, one from the Materials Project in space group Immm too but with its atoms arranged differently."]}, "run_times": {"this_property": ["r²SCAN single point with electric field gradients, 2 runs (11 atoms): 14 s (640 k-points) and 23 s (1,152 k-points) on 16 vCPUs (Intel Xeon).", "r²SCAN single point (11 atoms, 640 k-points): 19 s on 16 vCPUs (Intel Xeon).", "Together these used 15 vCPU-minutes."]}}